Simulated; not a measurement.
{"formula": "Sc6O2N", "space_group": "R-3", "property": "electric field gradients and quadrupole couplings", "method": {"name": "r²SCAN", "program": "dft", "known_error": "These runs use the DFT code's usual PAW data, as the ground state did."}, "notes": ["The gradients are for atoms at rest. Vzz is the tensor's principal value of largest size. A coupling is the size of eQVzz/h, for the isotope's tabulated quadrupole moment Q (Stone, IAEA, INDC(NDS)-0833, 2021).", "The gradients are those of the magnetic state, whose order, uneven filling of the orbitals or slight distortion can give a site a gradient or an asymmetry that the structure's symmetry forbids. Where it makes a site's atoms differ, the largest is given. An NQR line leaves out the hyperfine field of that order, which would split it."], "caution": "Some of these results are doubtful; see the notes after them.", "values": {"sites": {"Sc": {"Vzz_1e21_V_per_m2": -3.11, "asymmetry": 0.52, "Vzz_axis": "towards a neighbouring N", "isotope": "45Sc", "quadrupole_coupling_size_MHz": 16.6, "highest_NQR_line_MHz": 3.45}, "O": {"Vzz_1e21_V_per_m2": -1.2, "asymmetry": 0.0, "isotope": "17O", "quadrupole_coupling_size_MHz": 0.743, "highest_NQR_line_MHz": 0.223}, "N": {"Vzz_1e21_V_per_m2": -1.48, "asymmetry": 0.0, "isotope": "14N", "quadrupole_coupling_size_MHz": 0.733, "highest_NQR_line_MHz": 0.55}}}, "structure": {"cell": {"a": 5.559, "c": 15.983}, "sites": [["Sc", "18f", 0.0098, 0.3555, 0.5837], ["O", "6c", 0, 0, 0.1726], ["N", "3a", 0, 0, 0]], "relaxed_in": "r²SCAN", "starting_structure": "a calculated one from the Alexandria database"}, "ground_state": {"method": "r²SCAN", "program": "dft", "energy_above_hull_meV_per_atom": 101, "magnetic_order": "antiferromagnetic"}, "notes_on_the_results": {"notes": ["At O and N, a coarser mesh of k-points may change the gradient by up to a quarter, or by 0.04 × 10²¹ V/m² where it is small.", "The remaining notes are on the crystal's structure and ground state.", "Only some starts reach its moments, and DFT often gives such a metal moments that the real one lacks, so this one's may not be real."]}, "run_times": {"this_property": ["r²SCAN single point with electric field gradients (9 atoms, 2,700 k-points, spin-polarised): 2.2 min on 16 vCPUs (Intel Xeon).", "r²SCAN single point with electric field gradients on a coarser k-mesh as a check (9 atoms, 1,600 k-points, spin-polarised): 2.4 min on 16 vCPUs (Intel Xeon).", "Together these used 73 vCPU-minutes."]}}